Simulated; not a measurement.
{"formula": "C6H6CuN5", "space_group": "Pmmn", "property": "spin–orbit splittings at the band edges", "method": {"name": "r²SCAN with spin–orbit coupling", "program": "dft", "known_error": "In our tests on 11 semiconductors with no atom heavier than tellurium, r²SCAN's split-off energies were typically 5% under the measured ones (in Carrier and Wei, arXiv:cond-mat/0403409), while its gaps are usually too narrow, and its spin splittings have had only one test against measurement (Sakano et al., arXiv:1205.3005)."}, "notes": ["The bands, and so the gap, were made self-consistent with spin–orbit coupling, with no atom moved.", "The crystal has an inversion, which with time reversal keeps every level twofold, so no band's spins are split.", "The remaining notes are on the crystal's structure and ground state.", "The gap in r²SCAN+rVV10 is typically 20 to 30% too narrow, by our tests."], "structure": {"origin_choice": 2, "cell": {"a": 7.444, "b": 10.168, "c": 5.455}, "sites": [["Cu", "2a", 0.25, 0.25, 0.1265], ["C", "4e", 0.25, 0.0363, 0.526], ["C", "4e", 0.25, 0.5452, 0.7416], ["C", "4f", 0.5994, 0.25, 0.8174], ["N", "2b", 0.25, 0.75, 0.3016], ["N", "4e", 0.25, 0.1029, 0.3545], ["N", "4f", 0.041, 0.25, 0.913], ["H", "4e", 0.25, 0.0177, 0.9043], ["H", "8g", 0.1303, 0.6073, 0.7431]], "relaxed_in": "r²SCAN+rVV10", "starting_structure": "a measured one from the Crystallography Open Database"}, "values": {"r²SCAN_gap_without_the_coupling_eV": 3.48, "r²SCAN_gap_with_the_coupling_eV": 3.47, "valence_top_at": "Γ", "conduction_bottom_at": "Γ", "valence_spin_splitting_meV": 0, "valence_spin_splitting_coefficient_α_eV_Å": 0, "conduction_spin_splitting_meV": 0, "conduction_spin_splitting_coefficient_α_eV_Å": 0}, "ground_state": {"method": "r²SCAN+rVV10", "program": "dft", "energy_above_hull_meV_per_atom": 281, "magnetic_order": "none"}, "notes_on_the_results": {"notes": ["Without the coupling, neither edge is a threefold level that lies clear of the other bands, so no split-off energy is given.", "The remaining notes are on the crystal's structure and ground state.", "Its volume ends 6% smaller than in the measured structure from which it began. The calculation leaves out thermal and zero-point expansion."]}, "run_times": {"this_property": ["r²SCAN single point (36 atoms, 24 k-points): 16 s on 4 vCPUs (AMD EPYC).", "r²SCAN single point (36 atoms, 96 k-points): 11 s on 16 vCPUs (AMD EPYC).", "r²SCAN single point with band energies (36 atoms, 24 k-points, bands at 57 k-points): 11 s on 16 vCPUs (AMD EPYC).", "r²SCAN single point with band energies (36 atoms, 24 k-points, bands at 4 k-points): 13 s on 4 vCPUs (AMD EPYC).", "r²SCAN+SOC single point with band energies (36 atoms, 24 k-points, with a search for the band edges over many further k-points): 15 s on 16 vCPUs (AMD EPYC).", "Together these used 12 vCPU-minutes."]}}